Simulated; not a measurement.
{"formula": "MnFe2", "space_group": "Cmcm", "property": "magnetic ground state among collinear orders", "method": {"name": "r²SCAN", "program": "dft", "known_error": "On metals of V to Ni other than oxides and halides in our tests, it told rightly whether a magnet has a net moment or is an antiferromagnet in 82 of 96, made strong magnets' net moments 14% too large on average, and gave moments to 13 of 22 that have no magnetic order. Its competing phases and elements may have used any of our builds. Put on one zero, their energies agreed within 0.13 meV per atom in nine of ten, but about one magnetic run in fifty ended in another state."}, "notes": ["The moments are spins alone, and a site's is that within a sphere whose radius is about 0.4 of its atom's shortest bond.", "A label such as Fe1 counts that element's sites, in the structure's order.", "r²SCAN puts the magnetic metals Cr, Fe and Co too low in energy beside many of their compounds, so one that has been made can seem unstable, most of all where that element is among its competing phases.", "Plain r²SCAN's moments in the antiferromagnetic metals that we tested were about right where the measured ones are large, but 1 to 2 μB too high where those are about 2 μB or less. Plain r²SCAN also gives moments, small or large, to many metals that have no magnetic order.", "r²SCAN's large moments on Mn made several metals' volumes over 5% too large in our tests."], "caution": "Some of these results are doubtful; see the notes after them.", "structure": {"cell": {"a": 3.711, "b": 11.027, "c": 3.758}, "sites": [["Mn", "4c", 0, 0.0813, 0.25], ["Fe", "4c", 0, 0.4055, 0.25], ["Fe", "4c", 0, 0.7498, 0.25]], "relaxed_in": "r²SCAN", "starting_structure": "a calculated one from the Alexandria database"}, "values": {"magnetic_order": "antiferromagnetic", "kind_of_order_is_decided_in_this_method": true, "net_moment_μB_per_formula_unit": 0.0, "site_moments_μB": {"Mn": [3.51, -3.51], "Fe1": [2.88, -2.88], "Fe2": [3.04, -3.04]}, "list_of_orders": [{"order": "the ground state's order (spins opposed in none of the Fe1–Fe2 pairs at 2.54 Å, all of the Mn–Mn pairs at 2.60 Å, none of the Fe2–Mn pairs at 2.63 Å, none of the Fe1–Mn pairs at 2.64 Å and all at 2.68 Å)", "energy_meV_per_magnetic_atom": -80}, {"order": "parallel spins", "energy_meV_per_magnetic_atom": 0}, {"order": "Fe opposed to Mn (spins opposed in none of the Fe1–Fe2 pairs at 2.54 Å, none of the Mn–Mn pairs at 2.60 Å, all of the Fe2–Mn pairs at 2.63 Å, all of the Fe1–Mn pairs at 2.64 Å and all at 2.68 Å)", "energy_meV_per_magnetic_atom": 36}, {"order": "spins opposed in all of the Fe1–Fe2 pairs at 2.54 Å, none of the Mn–Mn pairs at 2.60 Å, all of the Fe2–Mn pairs at 2.63 Å, none of the Fe1–Mn pairs at 2.64 Å and none at 2.68 Å", "energy_meV_per_magnetic_atom": 122}]}, "ground_state": {"method": "r²SCAN", "program": "dft", "energy_above_hull_meV_per_atom": 98}, "notes_on_the_results": {"notes": ["By their coarse meshes of k-points, the list's energies can be several meV off.", "Spins are parallel out to 2.54 Å, and opposed in all of the Mn–Mn pairs at 2.60 Å and in none of the Fe2–Mn pairs at 2.63 Å. The spins form (010) layers 1.9 Å apart, three up and three down.", "This is the lowest state found from 49 collinear starts. The list's distances and energies, per Mn or Fe atom, are from rougher runs with fewer k-points, on one structure close to the final one. With the two compared states relaxed and with the full k-points, this state lies 35 meV per Mn or Fe atom below parallel spins. The list leaves out further states, from +96 up."]}}